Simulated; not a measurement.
{"formula": "MgSnP2", "space_group": "I-42d", "property": "point defect", "of": {"defect": "P vacancy"}, "method": {"name": "HSE06 supercell at one k-point, with the atoms held where r²SCAN left them after a search in PBEsol, and corrected for its size", "program": "VASP 6.6.1, with our DFT code for the band gap and the permittivities, and pydefect 0.10.1 for the correction", "known_error": "Seven anion vacancies' levels were 0.5 eV from measured ones on average."}, "notes": ["Charges from +3 to −1 were calculated, in a supercell of 48 atoms whose images lie 11.0 Å apart. There, at one mean-value k-point, away from Γ, VASP relaxed 13 defect structures with PBEsol, and then, with r²SCAN, the best at each charge that the defect held. A relaxation stops, often at its first step in the second functional, once it is predicted to gain under 4 meV more in the first or 8 meV in the second, and that gain is counted. One that runs out of steps may have up to 50 meV left. The size correction (after Kumagai and Oba) uses a static permittivity of 10.4 to 11.1 by axis.", "The remaining notes are on the crystal's structure and ground state.", "The gap in r²SCAN is typically 20 to 30% too narrow, by our tests."], "caution": "Some of these results are doubtful; see the notes after them.", "values": {"host_band_gap_eV": 2.09, "stable_charges": [3, 1, 0, -1], "transition_levels": [{"charges": "+3/+1", "above_valence_band_eV": 0.01, "below_conduction_band_eV": 2.08}, {"charges": "+1/0", "above_valence_band_eV": 0.91, "below_conduction_band_eV": 1.19}, {"charges": "0/-1", "above_valence_band_eV": 1.23, "below_conduction_band_eV": 0.87}]}, "structure": {"cell": {"a": 5.901, "c": 11.496}, "sites": [["Mg", "4a", 0, 0, 0], ["Sn", "4b", 0, 0, 0.5], ["P", "8d", 0.2537, 0.25, 0.125]], "relaxed_in": "r²SCAN", "starting_structure": "a calculated one from the Materials Project"}, "ground_state": {"method": "r²SCAN", "program": "our DFT code", "energy_above_hull_meV_per_atom": 0, "magnetic_order": "none"}, "notes_on_the_results": {"notes": ["VASP then ran HSE06 on five of the defect's structures and on the perfect cell, with the atoms held. Those are the states that were stable in r²SCAN or might become so, and the hybrid hasn't tested any other charge. The valence-band top is the perfect cell's highest level, moved by r²SCAN's step from its k-point to the true top, and the gap of 2.1 eV is HSE06's by our DFT code. These values leave out spin–orbit coupling, which hardly changes the ground state's gap.", "As the Fermi level rises through the gap, the defect's charge goes from +3 to +1, then 0, then −1. (+3/+1) lies 0.01 eV above the valence-band top and 2.08 eV below the conduction-band bottom. It takes more than one electron at once (negative U), and there the charge +2 lies 0.13 eV higher. (+1/0) lies 0.91 eV above the valence-band top and 1.19 eV below the conduction-band bottom. (0/−1) lies 1.23 eV above the valence-band top and 0.87 eV below the conduction-band bottom.", "Counting from the valence-band top, the study from r²SCAN's energies, in the same gap, has (+1/0) at 0.85 eV; (0/−1) at 1.22 eV.", "At a charge of +3, its 2 nearest Sn (at first 2.52 Å away) move about 0.55 Å outwards, and its 2 nearest Mg (at first 2.55 Å away) move about 0.45 Å outwards. At a charge of +1, its 2 nearest Sn (at first 2.52 Å away) move about 0.2 Å inwards, and its 2 nearest Mg (at first 2.55 Å away) move about 0.35 Å outwards. At a charge of 0, with one unpaired electron and 61% of the atoms' spin on two Sn and one P, its 2 nearest Sn (at first 2.52 Å away) move about 0.25 Å inwards, and its 2 nearest Mg (at first 2.55 Å away) move about 0.2 Å outwards. At a charge of −1, its 2 nearest Sn (at first 2.52 Å away) move about 0.3 Å inwards, and its 2 nearest Mg (at first 2.55 Å away) move about 0.05 Å inwards.", "That near the valence-band top, and at so high a charge, (+3/+1) may not lie in the gap at all, given the error of the correction for the cell's size."]}, "run_times": {"this_property": ["Our DFT code, r²SCAN single point (8 atoms, 75 k-points): 9 s on 4 vCPUs (Intel Xeon Platinum 8488C).", "Our DFT code, HSE06 single point with band energies (8 atoms, 75 k-points, bands at 3 k-points): 26 s on 16 vCPUs (AMD EPYC).", "Our DFT code, r²SCAN single point with band energies (8 atoms, 5×5×5 k-mesh, bands at 4 k-points): 4 s on 4 vCPUs (AMD EPYC 9R45).", "Our DFT code, r²SCAN DFPT Γ-point phonons, permittivity and Born charges with their ground state (8 atoms, 75 k-points, 7×7×7 k-mesh for the density and further k-points of its own for the field's response): 73 s on 4 vCPUs (Intel Xeon 6975P-C).", "pydefect, finite-size charge corrections, 18 runs: 2 to 4 s each on 4 vCPUs (Intel Xeon), summing to 39 s.", "Its runs, timed or not, include those on the perfect crystal, and the semilocal search for the defect's structures."]}}